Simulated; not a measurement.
{"formula": "NiPt3", "space_group": "I4/mmm", "property": "optical response and colour of a metal", "method": {"name": "r²SCAN", "program": "dft", "known_error": "In our tests on 21 metals, its reflectance near 633 nm missed the measured one by 4 percentage points in the median, but by 19 to 28 in copper, TiN and AuAl₂, and in an earlier test by 38 in VN."}, "notes": ["The spectrum is that of independent particles, without local fields or spin–orbit coupling. The free electrons' damping isn't calculated, but taken as 0.1 eV. The transitions between bands are smeared by 0.1 eV, and their lifetimes, which would smooth peaks and dips, are left out.", "A reflectance is a flat surface's at normal incidence, and the colour is that of its mirror reflection in daylight. They and ε are means over polarisations. The film is free-standing and has that mean ε, and the sunlight is AM1.5G. The sphere is far smaller than the wavelength, and a value for a range is a mean over photon energy.", "These are the figures of the magnetic order that is given, and can change much with that order. The plasma energy and colour can be far off if the moments are false.", "The lowest plasmon is taken as the first energy at which ε₁ rises through zero with an ε₂ under 2, or under 5 if that zero is sharp.", "The remaining notes are on the crystal's structure and ground state.", "r²SCAN can give a metal moments that are too large, or that the real one lacks, and can choose the wrong order."], "values": {"unscreened_plasma_energy_of_free_electrons_eV": 6.05, "least_unscreened_plasma_energy_over_polarisations_eV": 5.71, "polarisation_of_plasmon_and_onset": "none, as they are those of the mean ε", "lowest_plasmon_eV": null, "interband_onset_eV": null, "reflectance_percent": {"450 nm": 66, "550 nm": 74, "633 nm": 75, "650 nm": 75}, "permittivity_at_633_nm": {"ε1": -22, "ε2": 26}, "interband_ε2": {"0.5 eV": 128, "0.75 eV": 69, "1 eV": 51, "1.25 eV": 45, "1.5 eV": 38, "2 eV": 25, "3 eV": 12, "5 eV": 4.8}, "plasmonic_quality_−ε1/ε2_at_633_nm": 0.82, "colour_CIELAB": {"L*": 89, "a*": -1, "b*": 6, "C*": 6}, "sunlight_absorbed_by_an_opaque_piece_percent": 25, "daylight_through_a_10_nm_film_percent": 17, "width_of_hyperbolic_range_eV": 0.0, "absorption_of_a_small_sphere_in_water_um2_per_um3": {"400 to 700 nm": 13, "700 to 1350 nm": 2.6}, "mean_interband_ε2_from_800_to_2500_nm": 59}, "structure": {"cell": {"a": 3.852, "c": 7.719}, "sites": [["Ni", "2a", 0, 0, 0], ["Pt", "2b", 0, 0, 0.5], ["Pt", "4d", 0, 0.5, 0.25]], "relaxed_in": "r²SCAN", "starting_structure": "a calculated one from the Alexandria database"}, "ground_state": {"method": "r²SCAN", "program": "dft", "energy_above_hull_meV_per_atom": 40, "magnetic_order": "ferromagnetic"}, "notes_on_the_results": {"notes": ["The free electrons' plasma energy is 6.05 eV (6.2 across c and 5.7 along c). The mean ε₁ first rises through zero at 6.39 eV, but with an ε₂ of 3.5 that is too damped to count as a plasmon. With such a loss a zero counts only if its width is under a fifth of its energy, and this one's width is 2.97 eV. The mean ε has no plasmon up to 24 eV.", "The mean ε₂ of the transitions between bands is already over 1 at 0.3 eV, the lowest energy that is looked at, so no onset is given.", "The absorption of a small sphere of it in water has no strong, clear peak between 0.5 and 5 eV, but rises to 109 μm² per μm³ by 5 eV. The sphere's plasmon needs ε₁ near −3.5 and a small ε₂.", "From 6.37 eV to 6.44 eV, ε₁ is negative for one polarisation and positive for another. But to count as hyperbolic it has to be larger in size than ε₂ in both, and no such range is 0.05 eV wide. Within that stretch it comes nearest at 6.40 eV, where ε is 0.08 + 3.5i across c and −0.06 + 3.6i along c.", "The remaining notes are on the crystal's structure and ground state.", "Another structure of this formula, one built by analogy with a form of CoPt₃, in space group R-3m, lies 36 meV per atom below the crystal."]}, "run_times": {"this_property": ["r²SCAN single point with independent-particle optics (4 atoms, 3,456 k-points, 39 empty bands, spin-polarised): 38 min on 4 vCPUs (AMD EPYC)."]}}